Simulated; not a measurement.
{"film": "amorphous In–Ga–Zn oxide (In:Ga:Zn = 1:1:2)", "defect": "one added H", "method": "Plane-wave PAW DFT in VASP 6.6.1, with the potentials In_d, Ga_d_GW, Zn, O and H, at 450 eV, in a periodic amorphous cell of about 72 metal atoms, made self-consistent at the one k-point (¼, ¼, ¼). Each run begins with a rough one in PBEsol, which in a charged cell gives a BRMIX warning, as it starts from neutral atoms. Every run is a single point at a structure that r²SCAN relaxed in our DFT code, in a cell that a learned potential had quenched. A defect's structure is a minimum from a search about one site. It needn't be the lowest there, nor its charge the stable one. The cell has one defect for about 100 O, and a uniform background cancels any charge. Its O are matched to the perfect film's by the least movement, which also names any vacant site, and a distance from the defect is from the nearest of that site and its H. The O K edge is the absorption of X-rays by one O's 1s electron, in the dipole approximation, as the mean of three polarisations. The cell is made self-consistent, without spin, with a whole 1s electron or half of one taken from that O and from the cell, in the meta-GGA r²SCAN or LAK. With that density held, the empty levels are found at four special k-points. A line's energy is its level, plus the cost in total energy of the whole hole in the same functional, plus one constant for each method, which puts crystalline ZnO's highest peak at 537.6 eV, the median of seven published spectra, which span 1.1 eV. Lines are Gaussians, 1 eV wide at half height, and there are no vibrations or excitations of a second electron. Everything is for 528 to 548 eV. The edge is where the cross-section first reaches 0.25 Mb, the mean energy is weighted by it, and a peak is a maximum that stands out by 3% of the highest. An initial-state shift is the depth of r²SCAN's 1s level with no hole, less the mean in the perfect cell. For that, the levels of the half of the atoms that lie furthest from the defect are aligned with the perfect cell's. The O is the hydroxyl's, or at a vacancy the one within 4 Å whose level the vacancy changes most, up or down. It's compared with the O at the same site of the perfect film. A film's spectrum would be the mean over all its O. The initial-state shifts aren't corrected for the charged defect's periodic images or background. In, Ga and Zn count as bonded to O within 2.65, 2.35 and 2.5 Å, and to H within 2.45, 2.2 and 2.25, and H to O within 1.3.", "film's_making": "The film is modelled by 8 cubic, periodic and stoichiometric cells of 162 atoms, with no surface and no hydrogen of their own. A learned potential cooled each from a melt, at 30 K/ps from 1,900 to 700 K, at no pressure. Most compositions were cooled more slowly, but those like this one then tend to crystallise. r²SCAN relaxed the cells to zero pressure, though a cube keeps a shear stress of about 1 GPa, and aged them: it put a vacancy (neutral, and +2) or a proton at each O, or a hydride beside each metal atom, relaxed, undid that and relaxed again, and kept any form that was over 0.04 eV lower with no O–O or metal–metal bond. A wider search can still find lower ones. A sputtered or ALD film isn't made so, and its structure may differ.", "known_errors": "At three sites in r²SCAN with a whole hole, a 3×3×3 mesh in place of the four k-points changed the cross-section by 1% on average, and moved the edge and peaks by at most 0.1 eV, though a faint peak can come or go. No larger cell was tried, and no second code has repeated a spectrum.", "lab_check": "Six measured peaks of crystalline β-Ga₂O₃, In₂O₃ and Mg(OH)₂ were compared with our nearest ones. On the scale that we had fixed beforehand, from the highest peaks of ZnO and MgO, r²SCAN's with a whole hole were 1.0 eV off on average, or 30% of the peaks' spacing, which misses our bar of 15%. That matched different peaks of MgO, so after seeing the spectra we set the scale here on ZnO alone. On it the miss is 0.5 eV (15%) with a whole hole in either functional, which is no fresh test. Half a hole does as well on the oxides, but gives no separate first peak in the hydroxide. The heights weren't checked, and we found no measured spectrum of a film like these or of a defect.", "series": "O K edges: added H atoms in amorphous In–Ga–Zn oxide (In:Ga:Zn = 1:1:2)", "cell": {"name": "cell 6, site 156", "atoms_with_no_defect": "In18 Ga18 Zn36 O90", "side_Å": 12.8, "film's_density_g/cm³": 5.67}, "charge": "+1", "hydrogen_is": "a hydroxyl", "atoms_within_4_Å_of_the_defect_or_described_below,_by_their_numbers_in_this_cell,_xyz_in_Å": "H 162: 0.00 0.00 0.00; O 140: 0.71 -0.58 -0.34; O 153: -1.66 0.49 1.47; O 137: -1.05 2.05 -0.67; Ga 23: 1.59 0.19 -1.83; Zn 63: 1.63 -1.61 1.20; O 156: 0.94 1.61 1.88; Zn 41: 0.44 2.77 0.36; Ga 19: -0.31 0.50 2.77; In 16: -0.73 -2.73 -1.03; O 72: 0.18 0.54 -3.01; O 147: 0.44 -1.19 2.86; Ga 21: -2.08 2.22 0.87; O 152: -2.54 -1.90 -0.30; O 109: 0.15 -3.11 0.86; Zn 42: -1.41 1.69 -2.44; O 149: 2.24 1.89 -2.19; In 11: -3.14 -1.02 1.64; O 138: 2.49 -1.34 -2.39; O 95: 3.09 -0.74 2.10; Ga 26: -0.50 -2.77 2.60; O 118: -1.06 -2.05 -3.07; O 104: 3.88 0.55 -0.63", "O": "atom 140", "is": "a hydroxyl's O", "neighbours_(and_how_many_O_each_metal_has)": "Ga at 1.90 Å (4 O), Zn at 2.07 Å (5 O); H at 0.978 Å", "from_the_defect_Å": 0.98, "in_the_perfect_film": "Ga at 1.82 Å (4 O), Zn at 1.93 Å (5 O), In at 2.21 Å (6 O)", "moved_from_there_Å": 0.27, "initial-state_shift_in_r²SCAN_eV": 1.19, "of_which_the_change_from_the_perfect_film_eV": 1.63, "absorption_in_the_perfect_film": {"cross-section_in_Mb_at_every_0.5_eV_from_528_eV": {"r²SCAN, whole hole": "0.00 0.00 0.00 0.00 0.00 0.02 0.06 0.16 0.30 0.46 0.74 0.99 0.99 0.98 0.90 0.74 0.77 0.87 0.85 0.74 0.68 0.66 0.61 0.53 0.46 0.44 0.44 0.41 0.37 0.35 0.32 0.28 0.27 0.28 0.29 0.30 0.32 0.35 0.38 0.40 0.40", "r²SCAN, half a hole": "0.00 0.00 0.00 0.01 0.02 0.05 0.10 0.18 0.25 0.39 0.62 0.79 0.94 1.09 1.01 0.93 0.98 1.01 0.98 0.91 0.86 0.86 0.82 0.70 0.60 0.59 0.57 0.52 0.50 0.45 0.38 0.35 0.34 0.33 0.32 0.34 0.36 0.40 0.43 0.43 0.42", "LAK, whole hole": "0.00 0.00 0.00 0.00 0.01 0.02 0.07 0.18 0.31 0.47 0.75 0.96 0.98 0.98 0.88 0.73 0.76 0.87 0.85 0.72 0.64 0.61 0.57 0.51 0.44 0.42 0.42 0.39 0.36 0.34 0.31 0.28 0.27 0.27 0.28 0.30 0.33 0.36 0.38 0.39 0.39"}, "peaks_in_eV_(and_Mb)": {"r²SCAN, whole hole": "533.7 (1.01), 536.6 (0.88)", "r²SCAN, half a hole": "534.5 (1.10), 536.4 (1.02)", "LAK, whole hole": "533.7 (0.99), 536.7 (0.88)"}, "edge_eV": {"r²SCAN, whole hole": 531.84, "r²SCAN, half a hole": 531.98, "LAK, whole hole": 531.78}, "mean_energy_eV": {"r²SCAN, whole hole": 538.3, "r²SCAN, half a hole": 538.54, "LAK, whole hole": 538.25}}, "absorption_with_the_defect": {"cross-section_in_Mb_at_every_0.5_eV_from_528_eV": {"r²SCAN, whole hole": "0.00 0.00 0.00 0.00 0.00 0.00 0.00 0.00 0.00 0.01 0.03 0.09 0.23 0.43 0.70 0.99 1.23 1.51 1.77 1.74 1.34 0.91 0.78 0.70 0.60 0.56 0.54 0.50 0.41 0.35 0.31 0.31 0.29 0.27 0.25 0.23 0.26 0.32 0.36 0.40 0.42", "r²SCAN, half a hole": "0.00 0.00 0.00 0.00 0.00 0.00 0.00 0.00 0.00 0.02 0.05 0.10 0.18 0.30 0.53 0.74 0.85 0.98 0.98 1.05 1.37 1.59 1.62 1.36 1.04 0.92 0.84 0.72 0.58 0.48 0.45 0.42 0.38 0.33 0.28 0.28 0.33 0.37 0.39 0.43 0.44", "LAK, whole hole": "0.00 0.00 0.00 0.00 0.00 0.00 0.00 0.00 0.00 0.01 0.03 0.09 0.22 0.41 0.69 1.02 1.32 1.64 1.84 1.68 1.23 0.82 0.70 0.66 0.59 0.53 0.52 0.51 0.43 0.34 0.30 0.30 0.29 0.26 0.25 0.23 0.24 0.30 0.35 0.39 0.42"}, "peaks_in_eV_(and_Mb)": {"r²SCAN, whole hole": "537.2 (1.80)", "r²SCAN, half a hole": "538.8 (1.64)", "LAK, whole hole": "537.0 (1.84)"}, "edge_eV": {"r²SCAN, whole hole": 534.06, "r²SCAN, half a hole": 534.34, "LAK, whole hole": 534.1}, "mean_energy_eV": {"r²SCAN, whole hole": 539.12, "r²SCAN, half a hole": 539.81, "LAK, whole hole": 539.06}}, "change_from_the_perfect_film_eV": {"edge": {"r²SCAN, whole hole": 2.23, "r²SCAN, half a hole": 2.36, "LAK, whole hole": 2.32}, "mean energy": {"r²SCAN, whole hole": 0.82, "r²SCAN, half a hole": 1.26, "LAK, whole hole": 0.81}}, "run_times": ["r²SCAN ground state, with core levels and field gradients, in VASP, 2 runs (162 to 163 atoms): 575 to 727 s each on 16 vCPUs (AMD EPYC).", "r²SCAN single point with a core hole, and its absorption at that density, in VASP, 2 runs (162 to 163 atoms): 1,934 to 2,427 s each on 16 vCPUs (AMD EPYC).", "r²SCAN single point with half a core hole, and its absorption at that density, in VASP, 2 runs (162 to 163 atoms): 1,852 to 2,944 s each on 16 vCPUs (AMD EPYC, Intel Xeon).", "LAK single point with a core hole, and its absorption at that density, in VASP, 2 runs (162 to 163 atoms): 2,383 to 3,022 s each on 16 vCPUs (AMD EPYC, Intel Xeon).", "LAK ground state, with core levels and field gradients, in VASP, 2 runs (162 to 163 atoms): 664 to 690 s each on 16 vCPUs (Intel Xeon)."]}